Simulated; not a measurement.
{"formula": "Nd(NO3)3·6H2O", "space_group": "P-1", "property": "band gap", "method": {"name": "HSE06, without phonons or spin–orbit coupling", "program": "our DFT code", "known_error": "In our tests on crystals of molecules or rare-gas atoms, HSE06's gap was 2 to 4.6 eV narrower than our G₀W₀'s and 3.8 narrower than one measured band gap, though 0.3 above one edge of absorption."}, "notes": ["The nitrate ion also absorbs light near 4.1 eV, by an excitation within the ion, which a band gap leaves out (in water at 303 nm: Holliman et al., 2017, Sci. Rep. 7, 11105).", "Real 4f levels can lie within the gap, and absorb light below it.", "Coordinates of k are in the reciprocal axes of the conventional cell.", "The remaining notes are on the crystal's structure and ground state.", "Nd is calculated as trivalent, with its 4f electrons held in the core, so their moment and levels are left out. Its PAW file is pslibrary's, regenerated with an added f projector that was set by agreement with VASP."], "caution": "The crystal's structure or ground state is in some doubt; see the notes after the results.", "values": {"band_gap_eV": 5.37, "gap_type": "direct", "valence_top_at": "zone-boundary point k = (0, 0.5, 0)", "conduction_bottom_at": "zone-boundary point k = (0, 0.5, 0)", "least_direct_gap_eV": 5.37}, "structure": {"cell": {"a": 6.556, "b": 8.952, "c": 11.543, "alpha": 69.16, "beta": 88.23, "gamma": 70.55}, "sites": [["N", "2i", 0.0735, 0.1667, 0.1748], ["N", "2i", 0.0653, 0.1635, 0.5059], ["N", "2i", 0.1804, 0.2689, 0.8151], ["H", "2i", 0.2016, 0.5342, 0.4908], ["H", "2i", 0.2196, 0.5302, 0.9843], ["H", "2i", 0.2409, 0.8409, 0.9376], ["H", "2i", 0.4572, 0.8706, 0.2993], ["H", "2i", 0.3016, 0.749, 0.7124], ["H", "2i", 0.3944, 0.3595, 0.527], ["H", "2i", 0.3667, 0.8937, 0.6131], ["H", "2i", 0.382, 0.6792, 0.133], ["H", "2i", 0.3951, 0.6628, 0.2746], ["H", "2i", 0.2748, 0.8329, 0.3814], ["H", "2i", 0.4208, 0.8969, 0.9728], ["H", "2i", 0.4132, 0.3563, 0.0444], ["Nd", "2i", 0.1956, 0.4034, 0.2742], ["O", "2i", 0.0039, 0.0728, 0.5976], ["O", "2i", 0.0311, 0.0739, 0.1302], ["O", "2i", 0.0641, 0.6933, 0.565], ["O", "2i", 0.0732, 0.6966, 0.8239], ["O", "2i", 0.0895, 0.3399, 0.8894], ["O", "2i", 0.1018, 0.3401, 0.7023], ["O", "2i", 0.2606, 0.1336, 0.2216], ["O", "2i", 0.2577, 0.1161, 0.4791], ["O", "2i", 0.2842, 0.4479, 0.4587], ["O", "2i", 0.2993, 0.4472, 0.0629], ["O", "2i", 0.3402, 0.1372, 0.8502], ["O", "2i", 0.3878, 0.6018, 0.2195], ["O", "2i", 0.3846, 0.7968, 0.9836], ["O", "2i", 0.419, 0.7792, 0.3599], ["O", "2i", 0.4237, 0.7781, 0.674]], "relaxed_in": "r²SCAN+rVV10", "starting_structure": "a calculated one from the Materials Project"}, "ground_state": {"method": "r²SCAN+rVV10", "program": "our DFT code", "energy_above_hull_meV_per_atom": 0, "band_gap_eV": 3.87, "magnetic_order_without_4f_moments": "none"}, "notes_on_the_results": {"notes": ["The remaining notes are on the crystal's structure and ground state.", "Learned potentials relaxed some other structures of this formula and put them higher, and DFT didn't calculate them, so one may still be lower."]}, "run_times": {"this_property": ["Our DFT code, HSE06 single point with band energies (62 atoms, 12 k-points, bands at 6 k-points): 9.2 min on 16 vCPUs (Intel Xeon)."]}}